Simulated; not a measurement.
{"formula": "Y3P2Se", "space_group": "I4/mmm", "property": "plasma frequency and Fermi velocity", "method": {"name": "r²SCAN", "program": "The DFT code and BoltzTraP2 26.3.1", "known_error": "In our tests on 28 metals, its plasma frequencies missed the measured ones by 13% in the median and were mostly too high, most of all in the magnets Fe and FeSn, at 1.7 and 2.6 times the measured."}, "notes": ["BoltzTraP2 interpolated the bands from 157 irreducible k-points. The sums over the Fermi surface are at 300 K, without spin–orbit coupling. The plasma frequency is Drude's, unscreened. All electrons are taken to have one mean free path λ, which isn't calculated. Correlations that make electrons heavier are left out."], "structure": {"cell": {"a": 4.033, "c": 17.097}, "sites": [["Y", "2a", 0, 0, 0], ["Y", "4e", 0, 0, 0.3281], ["P", "4e", 0, 0, 0.1643], ["Se", "2b", 0, 0, 0.5]], "relaxed_in": "r²SCAN", "starting_structure": "a calculated one from the Alexandria database"}, "values": {"plasma_frequency_eV": 4.31, "rms_fermi_velocity_1e5_m_per_s": 8.17, "resistivity_times_mean_free_path_1e-16_ohm_m2": 22.0, "lowest_plasma_frequency_eV": 4.14, "highest_plasma_frequency_eV": 4.39, "resistivity_times_mean_free_path_along_best_axis_1e-16_ohm_m2": 20.8, "resistivity_times_mean_free_path_along_worst_axis_1e-16_ohm_m2": 25.0}, "ground_state": {"method": "r²SCAN", "program": "dft", "energy_above_hull_meV_per_atom": 23, "magnetic_order": "none"}, "notes_on_the_results": {"notes": ["The plasma frequency is 4.39 eV in the ab plane and 4.14 along c, with a root mean square of 4.31. On their own k-mesh, these sums have 0.25 states per eV and atom at the Fermi level.", "The resistivity times λ is 20.8 × 10⁻¹⁶ Ω m² in the ab plane and 25.0 along c, with a harmonic mean of 22.0.", "The remaining notes are on the crystal's structure and ground state.", "The crystal lies 23 meV per atom above another structure of this formula, one from OQMD in space group P-3m1."]}, "run_times": {"this_property": ["r²SCAN single point with band energies, 2 runs (6 atoms, 400 k-points): 20 s (bands at 60 k-points) and 20 s (bands at 157 k-points) on 4 vCPUs (Intel Xeon).", "r²SCAN single point with band energies (6 atoms, 400 k-points, bands at 320 k-points): 9 s on 16 vCPUs (Intel Xeon).", "BoltzTraP2, band interpolation and Boltzmann transport, 2 runs (6 atoms, 3 bands): 7 s (60 irreducible k-points) and 7 s (157 irreducible k-points) on 4 vCPUs (AMD EPYC).", "Together these used 6.0 vCPU-minutes."]}}